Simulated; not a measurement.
{"formula": "AgZnGaS3", "space_group": "Cm", "property": "phonon spectrum", "method": {"name": "harmonic phonons by finite displacements in r²SCAN", "program": "The DFT code for the forces and phonopy 4.13 for the dynamical matrices, with our own scripts for the force constants, their interpolation and the sums", "known_error": "In our tests of r²SCAN on insulators without moments, the highest optical frequency at Γ, without any longitudinal shift, was typically 1.3% from the measured one (91 crystals) and the entropy at 298 K 1.2% (62), with nine in ten within about 6 and 4%, but one soft polar mode was 30% too low. Those tests had phonopy's usual interpolation, and not this one, which hasn't been tested against measurement. It's least sure for the softest sound waves, which it can make too stiff or too soft, and so for the displacements, above all in layers, chains or molecules."}, "notes": ["The force constants are from frozen waves at 6 distinct wavevectors, on a superlattice that is at least 7 Å across.", "The LO–TO splitting is from Born charges and ε∞ found by perturbation theory with r²SCAN.", "The optical frequencies at Γ are without the shift of the longitudinal modes.", "On a superlattice under 10 Å across the displacements may be off by 5% or more, since it has few of the long waves on which they rest.", "The sums over the modes are given whether or not the crystal survives to each temperature, and leave out anharmonicity and thermal expansion.", "An instability between the calculated wavevectors could be missed, as could a weak one to a uniform strain.", "The Debye temperature is that of a Debye spectrum with the same mean frequency, and can lie far from the usual one, which rests on the sound waves.", "Wavevectors q are in the reciprocal axes of the conventional cell.", "The remaining notes are on the crystal's structure and ground state.", "r²SCAN puts Cu's and Ag's filled d levels too high, so such a compound's gap is typically 0.6 to 1.1 eV too narrow, and can close."], "structure": {"cell": {"a": 12.933, "b": 3.798, "c": 5.666, "beta": 115.86}, "sites": [["Ag", "2a", 0, 0, 0], ["Zn", "2a", 0.3326, 0, 0.3155], ["Ga", "2a", 0.6638, 0, 0.6643], ["S", "2a", 0.1777, 0, 0.4378], ["S", "2a", 0.4986, 0, 0.6981], ["S", "2a", 0.8182, 0, 0.0662]], "relaxed_in": "r²SCAN", "starting_structure": "a calculated one, made by putting other elements into a structure from the Materials Project or the Crystallography Open Database and relaxing it with the learned potential PET-OMat"}, "values": {"has_imaginary_modes": false, "highest_frequency_cm-1": 409, "optical_frequencies_at_gamma_cm-1": [45, 77, 90, 91, 159, 176, 191, 240, 254, 284, 300, 303, 326, 359, 386], "highest_longitudinal_frequency_at_gamma_cm-1": 409, "frequencies_at_zone_boundary_cm-1": {"q = (1, 0, 0)": [33, 47, 48, 66, 80, 82, 121, 137, 177, 190, 232, 275, 283, 305, 312, 324, 363, 406], "q = (1, 0, 1/2)": [35, 47, 61, 65, 78, 81, 123, 140, 177, 191, 241, 259, 291, 296, 310, 337, 361, 395], "q = (0, 0, 1/2)": [36, 45, 61, 66, 77, 78, 124, 149, 164, 191, 240, 262, 290, 297, 310, 340, 365, 392], "q = (1/2, 1/2, 1/2)": [45, 47, 57, 88, 94, 99, 154, 176, 188, 238, 257, 258, 295, 307, 325, 334, 354, 380], "q = (1/2, 1/2, 0)": [47, 52, 55, 85, 96, 108, 146, 171, 186, 244, 260, 264, 295, 311, 326, 334, 353, 380]}, "dispersion_cm-1": {"(ζ, 0, 0)": {"ζ = 0": [0, 0, 0, 45, 78, 90, 92, 160, 178, 191, 240, 274, 284, 303, 303, 329, 364, 409], "ζ = 1/4*": [14, 22, 34, 45, 77, 89, 90, 160, 177, 190, 239, 274, 284, 303, 304, 328, 364, 408], "ζ = 1/2*": [25, 39, 45, 59, 80, 87, 88, 156, 177, 190, 236, 274, 283, 304, 307, 327, 364, 407], "ζ = 3/4*": [31, 46, 48, 64, 82, 84, 104, 147, 177, 190, 233, 275, 283, 304, 311, 325, 363, 406], "ζ = 1": [33, 47, 48, 66, 80, 82, 121, 137, 177, 190, 232, 275, 283, 305, 312, 324, 363, 406]}, "(0, ζ, 0)": {"ζ = 0": [0, 0, 0, 45, 77, 90, 91, 159, 176, 203, 240, 254, 300, 303, 326, 338, 359, 386], "ζ = 1/4*": [38, 46, 55, 74, 84, 102, 128, 166, 173, 232, 244, 255, 297, 313, 318, 338, 356, 382], "ζ = 1/2*": [47, 52, 55, 84, 96, 108, 145, 174, 184, 245, 261, 263, 295, 312, 325, 334, 353, 380], "ζ = 3/4*": [45, 46, 52, 73, 93, 112, 139, 150, 171, 225, 240, 268, 299, 313, 317, 322, 356, 393], "ζ = 1": [33, 47, 48, 66, 80, 82, 121, 137, 177, 190, 232, 275, 283, 305, 312, 324, 363, 406]}, "(0, 0, ζ)": {"ζ = 0": [0, 0, 0, 45, 77, 90, 91, 161, 177, 191, 243, 256, 284, 303, 323, 330, 377, 388], "ζ = 1/8*": [19, 21, 38, 46, 77, 89, 89, 162, 174, 191, 241, 258, 285, 302, 320, 332, 375, 388], "ζ = 1/4*": [32, 38, 50, 64, 80, 86, 87, 163, 168, 191, 240, 261, 286, 301, 316, 336, 371, 390], "ζ = 3/8*": [35, 46, 60, 62, 79, 81, 110, 157, 164, 191, 239, 262, 289, 299, 312, 339, 366, 391], "ζ = 1/2": [36, 45, 61, 66, 77, 78, 124, 149, 164, 191, 240, 262, 290, 297, 310, 340, 365, 392]}}, "density_of_states": {"bin_width_cm-1": 25, "percent_of_modes": [0, 9, 9, 11, 5, 4, 8, 4, 2, 7, 7, 6, 11, 5, 6, 5, 0]}, "mean_frequency_cm-1": 200, "mean_frequency_by_element_cm-1": {"Ag": 72, "Zn": 146, "Ga": 179, "S": 267}, "debye_temperature_of_the_mean_frequency_K": 384, "widest_gap_cm-1": 12, "branch_groups": [{"branches": 12, "range_cm-1": [0, 275], "kinetic_energy_percent": {"S": 34, "Ag": 25, "Zn": 22, "Ga": 19}}, {"branches": 4, "range_cm-1": [283, 340], "kinetic_energy_percent": {"S": 83}}, {"branches": 2, "range_cm-1": [352, 409], "kinetic_energy_percent": {"S": 80, "Ga": 18}}], "zero_point_energy_meV_per_atom": 37.2, "vibrational_free_energy_meV_per_atom": {"50 K": 36, "100 K": 32, "200 K": 13, "298 K": -16, "600 K": -147, "1000 K": -379}, "vibrational_entropy_J_per_K_mol_atoms": {"50 K": 4.9, "100 K": 12.0, "200 K": 24.0, "298 K": 32.6, "600 K": 49.2, "1000 K": 61.7}, "isochoric_heat_capacity_J_per_K_mol_atoms": {"50 K": 7.3, "100 K": 13.7, "200 K": 20.4, "298 K": 22.6, "600 K": 24.3, "1000 K": 24.7}, "isochoric_specific_heat_at_298_K_J_per_g_K": 0.4, "mean_on_site_force_constant_N_per_m": {"Ag": 50, "Zn": 108, "Ga": 176, "S": 150}, "rms_displacement_along_one_axis_at_298_K_Å": {"Ag": 0.157, "Zn": 0.115, "Ga": 0.1, "S": 0.104}, "rms_displacement_along_one_axis_at_0_K_Å": {"Ag": 0.053, "Zn": 0.049, "Ga": 0.044, "S": 0.051}, "rms_displacement_by_axis_at_298_K_Å": {"Ag": {"a": 0.147, "b": 0.18, "c": 0.139}, "Zn": {"a": 0.119, "b": 0.112, "c": 0.117}, "Ga": {"a": 0.098, "b": 0.099, "c": 0.103}, "S": {"a": 0.102, "b": 0.108, "c": 0.104}}}, "ground_state": {"method": "r²SCAN", "program": "dft", "energy_above_hull_meV_per_atom": 22, "magnetic_order": "none"}, "notes_on_the_results": {"notes": ["For the interpolation, each force constant, apart from the dipoles' part, which is summed by Ewald's method, is shared among its pair's periodic images, with weights that fall as the seventh power of their distance, and the shares are then adjusted to meet Born and Huang's conditions of rotational invariance and zero stress. That leaves the modes at the superlattice's own wavevectors as they were calculated.", "The zone's boundary is listed only where a wave doubles the cell. The softest mode there has 82% of its kinetic energy on Ag and 14% on S, and moves the atoms mostly along b. Ag moves furthest.", "The dispersion's lines are in the reciprocal axes of the conventional cell, and run from Γ up to the wave that doubles the primitive cell. A point with * is interpolated, which is least sure for the lowest branches, and can make a real mode imaginary, or an imaginary one real. At ζ = 0 the longitudinal modes have their shift for that direction. On a superlattice under 10 Å across, a low mode with * can be off by half or more, as one was in our test of HfVGe."]}, "run_times": {"this_property": ["r²SCAN single point, 97 runs: from 12 s (6 atoms, 192 k-points) to 33 s (12 atoms, 96 k-points) on 4 vCPUs (AMD EPYC), summing to 41 min.", "r²SCAN DFPT permittivity and Born charges with their ground state (6 atoms, 200 k-points, 1,372-point k-mesh for the density and further k-points of its own for the field's response): 51 s on 16 vCPUs (AMD EPYC).", "phonopy, phonon spectrum and thermal properties from given force constants (6 atoms): 2 s on 4 vCPUs (AMD EPYC).", "phonopy, phonon spectrum and thermal properties from given force constants (6 atoms): 12 s on 1 vCPU (Intel Xeon).", "phonopy, phonon density of states from given force constants (6 atoms): 5 s on 1 vCPU (Intel Xeon).", "phonopy, phonon dispersion from given force constants (6 atoms): 1 s on 1 vCPU (Intel Xeon).", "Together these used 3.0 vCPU-hours."]}}